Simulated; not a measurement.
{"formula": "NbO2F", "space_group": "Cc", "property": "Pockels effect", "method": {"name": "r²SCAN perturbation theory for χ⁽²⁾, the Raman tensors, the Born charges and the vibrations at Γ, in a clamped cell at 0 K and at low optical frequency", "program": "The DFT code, with our own scripts for combining those by Veithen, Gonze and Ghosez's formula", "known_error": "In our tests on ten bulk crystals with gaps over 1.5 eV in r²SCAN, a main entry was typically 16% from the measured one and 0.6 to 1.3 times it, but three or four times off against films of AlN and GaN, and other entries were rougher."}, "notes": ["r is in Voigt's notation, with x along a, y along b and z normal to both. Symmetry gives the entries that aren't listed, and all change sign in the inverted crystal.", "Each largest value is over all polarisations of the light and directions of the field. The field's sense, which isn't given, is the one that makes r positive, and its parts' signs follow that.", "A field E changes the refractive index n by −n³rE/2.", "The electrons' and the ions' parts are given for the six largest entries only.", "The remaining notes are on the crystal's structure and ground state.", "The gap in r²SCAN is typically 20 to 30% too narrow, by our tests."], "values": {"largest_r_pm_per_V": 78.4, "largest_n3r_pm_per_V": 853, "largest_n3r_over_the_permittivity_along_the_field_pm_per_V": 18.4, "of_the_largest_r": {"light_polarised": "at θ = 60° from z and φ = 0° from x", "field": "at θ = 69° from z and φ = 0° from x", "electrons_part_pm_per_V": 5.71, "ions_part_pm_per_V": 72.7, "clamped_permittivity_along_the_field": 52.7, "vibrations_that_give_most": [{"frequency_cm-1": 200, "part_pm_per_V": 31.5, "kinetic_energy": "45% on F, 36% on Nb and 19% on O"}, {"frequency_cm-1": 56, "part_pm_per_V": 22.1, "kinetic_energy": "50% on O and 47% on F"}, {"frequency_cm-1": 572, "part_pm_per_V": 8.53, "kinetic_energy": "94% on O"}]}, "of_the_largest_n3r_over_the_permittivity": {"light_polarised": "at θ = 54° from z and φ = 3° from x", "field": "at θ = 56° from z and φ = 33° from x", "refractive_index": 2.216, "r_pm_per_V": 67.3, "electrons_part_pm_per_V": 5.35, "ions_part_pm_per_V": 61.9, "clamped_permittivity_along_the_field": 39.7, "vibrations_that_give_most": [{"frequency_cm-1": 200, "part_pm_per_V": 30.7, "kinetic_energy": "45% on F, 36% on Nb and 19% on O"}, {"frequency_cm-1": 56, "part_pm_per_V": 14.4, "kinetic_energy": "50% on O and 47% on F"}]}, "r_pm_per_V": {"r11": -62.2, "r33": -33.0, "r51": -26.3, "r21": -23.1, "r23": -16.9, "r53": -15.9, "r31": -15.9, "r13": -7.56, "r42": -6.63, "r62": -5.59}, "electrons_parts_pm_per_V": {"r11": -3.95, "r33": -2.31, "r51": -1.63, "r21": -1.3, "r23": -1.39, "r53": -1.72}, "ions_parts_pm_per_V": {"r11": -58.2, "r33": -30.7, "r51": -24.7, "r21": -21.8, "r23": -15.5, "r53": -14.2}, "refractive_indices_for_light_polarised": {"along b": 1.875, "along c": 2.084, "at θ = 54° from z and φ = 0° from x": 2.217}}, "structure": {"cell": {"a": 9.389, "b": 5.545, "c": 5.595, "beta": 125.55}, "sites": [["Nb", "4a", 0, 0.2183, 0], ["O", "4a", 0.0391, 0.0274, 0.7668], ["O", "4a", 0.2614, 0.3016, 0.2713], ["F", "4a", 0.4859, 0.0246, 0.7671]], "relaxed_in": "r²SCAN", "starting_structure": "a calculated one from the Materials Project"}, "ground_state": {"method": "r²SCAN", "program": "dft", "energy_above_hull_meV_per_atom": 37, "magnetic_order": "none"}, "notes_on_the_results": {"notes": ["The electrons' response keeps r²SCAN's own gap, which is about 2.8 eV on its k-mesh, though a mesh can miss the band edges. The cell is clamped, as above its acoustic resonances, so the part that a piezoelectric strain adds is left out.", "The product n³r is largest for about the same light and field as r.", "The remaining notes are on the crystal's structure and ground state.", "The crystal lies 37 meV per atom above another structure of this formula, one from our own calculations in space group P3_121."]}, "run_times": {"this_property": ["r²SCAN DFPT Raman tensors and χ⁽²⁾ with their ground state (8 atoms, 100 k-points, further k-points of its own for the field's response): 59 s on 16 vCPUs (AMD EPYC).", "r²SCAN DFPT Γ-point phonons, permittivity and Born charges with their ground state (8 atoms, 5×5×5 k-mesh, further k-points of its own for the field's response): 20 s on 16 vCPUs (AMD EPYC).", "Together these used 21 vCPU-minutes."]}}